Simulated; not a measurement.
{"formula": "Sr2Ag3Sn6", "space_group": "P-62m", "property": "relaxed structure and formation energy", "method": {"name": "r²SCAN", "program": "dft", "known_error": "On alloys and other crystals with few anions or none in our tests, it missed measured formation enthalpies by 0.05 eV per atom and volumes by 1.5% on average. Its competing phases and elements may have used any of our builds. Put on one zero, their energies agreed within 0.13 meV per atom in nine of ten, but about one magnetic run in fifty ended in another state."}, "notes": ["A learned potential took the relaxation's first steps, and DFT finished it. No distortion of lower symmetry was looked for, except any that an order of spins or orbitals brings, so the crystal may be unstable against one.", "The values with spin–orbit coupling rest on a further run, with no atom moved. All the others leave it out.", "The hull is built from a list of measured and predicted phases of these elements, in the same method. Most of those were relaxed by a learned potential and then loosely by DFT, which in a few left the potential's cell as it was.", "In our tests the cohesive energies of 22 transition metals missed by 0.4 eV per atom on average, and a compound carries its elements' errors in proportion.", "The states at the Fermi level are averaged over about 0.1 eV.", "A label such as Sn1 counts that element's sites, in the structure's order.", "The formation energy is relative to fcc Sr (ferromagnetic in r²SCAN, unlike the real metal; the moments lower that metal by about 8 meV per Sr atom), fcc Ag and grey Sn.", "Our list of phases has no other structure of this formula, so none was compared.", "r²SCAN puts grey tin, the reference for Sn, about 0.1 eV per atom too far below white tin, the metal (against the real difference in Mehl et al., arXiv:2010.07168). So a metal's formation energy can be about 0.1 eV too high for each Sn atom, as our fit to measured intermetallics also finds, with a wide scatter. That changes its energy above the hull only where elemental Sn is a competing phase."], "values": {"formation_energy_eV_per_atom": -0.242, "energy_above_hull_meV_per_atom": 100, "cohesive_energy_eV_per_atom": 3.13, "band_gap_eV": 0.0, "states_at_fermi_level_per_eV_per_atom": 0.36, "unenhanced_sommerfeld_coefficient_mJ_per_K2_per_mol_of_atoms": 0.85, "density_g_per_cm3": 6.69, "volume_Å3_per_atom": 27.33, "magnetic_order": "none", "formation_energy_with_spin_orbit_eV_per_atom": -0.241, "band_gap_with_spin_orbit_eV": 0.0, "states_at_fermi_level_with_spin_orbit_per_eV_per_atom": 0.36, "dimensions_of_bonding": 3, "is_polar": false, "nearest_neighbours_Å": {"Ag–Sn": 2.72, "Sr–Sn": 3.5}, "neighbours": {"Sr": "9 Sn (3 at 3.50 and 6 at 3.77 Å) and 6 Ag at 3.64 Å", "Ag": "5 Sn (1 at 2.72, 2 at 2.76 and 2 at 2.89 Å) and 4 Sr at 3.64 Å", "Sn1": "2 Ag at 2.76 Å, 6 Sn (2 at 2.99 and 4 at 3.39 Å) and 2 Sr at 3.50 Å", "Sn2": "3 Ag (1 at 2.72 and 2 at 2.89 Å), 4 Sn at 3.39 Å and 4 Sr at 3.77 Å"}, "lowest_mixture_of_other_formulas": [{"formula": "SrAg2Sn2", "space_group": "I4/mmm", "share_of_atoms": 0.682, "formation_energy_eV_per_atom": -0.381, "structure_is_from": "the Materials Project"}, {"formula": "Sn", "share_of_atoms": 0.182}, {"formula": "SrSn2", "space_group": "P6_3mc", "share_of_atoms": 0.136, "formation_energy_eV_per_atom": -0.604, "structure_is_by_analogy": true}], "energy_above_that_mixture_meV_per_atom": 100}, "structure": {"cell": {"a": 8.464, "c": 4.846}, "sites": [["Sr", "2c", "1/3", "2/3", 0], ["Ag", "3g", 0.3603, 0, 0.5], ["Sn", "3f", 0.2041, 0, 0], ["Sn", "3g", 0.6813, 0, 0.5]], "relaxed_in": "r²SCAN", "before_relaxation": {"source": "a calculated one from the Alexandria database", "space_group": "P-62m", "cell": {"a": 8.542, "c": 4.877}, "sites": [["Sr", "2c", "1/3", "2/3", 0], ["Ag", "3g", 0.364, 0, 0.5], ["Sn", "3f", 0.2047, 0, 0], ["Sn", "3g", 0.6848, 0, 0.5]]}}, "notes_on_the_results": {"notes": ["No moments survive from a start with parallel spins."]}, "run_times": {"relaxation_and_ground_state": ["The learned potential PET-MAD, first guess at the structure, which DFT may not use (11 atoms): 13 s on 4 vCPUs (AMD EPYC).", "r²SCAN single point, 4 runs (11 atoms): from 15 s (45 k-points, spin-polarised) to 23 s (200 k-points, spin-polarised, light settings) on 4 vCPUs, summing to 79 s.", "r²SCAN relaxation (11 atoms, 200 k-points, 5 steps): 16 s on 16 vCPUs (AMD EPYC).", "r²SCAN single point with band energies (11 atoms, 200 k-points, bands at 88 k-points): 19 s on 16 vCPUs (AMD EPYC).", "r²SCAN single point with density of states (11 atoms, 96 k-points, 768-point k-mesh for the density of states): 23 s on 4 vCPUs (AMD EPYC).", "r²SCAN+SOC single point with density of states (11 atoms, 96 k-points, 768-point k-mesh for the density of states): 42 s on 16 vCPUs (AMD EPYC).", "Together these used 28 vCPU-minutes."]}}